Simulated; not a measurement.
{"formula": "SrPdIn", "space_group": "Pnma", "property": "surface energy and work function", "of": {"face": "(0 0 1)", "termination": "Sr, with Pd at 0.48 Å beneath it as cut"}, "method": {"name": "r²SCAN on a slab", "program": "dft", "known_error": "In our r²SCAN tests, work functions were 0.2 eV too low on average and up to 0.7 (37 faces of 16 crystals), and five elements' mean surface energies within 21% of measurement; compounds' are untested."}, "notes": ["The surface stress is rough: in our test on one face of a metal, it went from 0.8 to 1.9 N/m with the mesh and the thickness.", "The cut breaks 17.3 Sr–In (3.41 to 3.46 Å), 11.5 Sr–Pd (3.18 Å) and 5.8 Pd–In (2.90 Å) bonds per nm², for the two new faces together.", "The slab is bare and stoichiometric. A learned potential (PET-OMat) chose its cut and starting positions, from which r²SCAN relaxed it. A reconstruction may have been missed, and no other thickness was tried."], "structure": {"cell": {"a": 7.65, "b": 4.538, "c": 8.61}, "sites": [["Sr", "4c", 0.0334, 0.25, 0.179], ["Pd", "4c", 0.2782, 0.25, 0.877], ["In", "4c", 0.144, 0.25, 0.5626]], "relaxed_in": "r²SCAN", "starting_structure": "a calculated one from the Materials Project", "slab": {"atoms": 24, "thickness_A": 17.2, "surface_cell": {"a": 4.54, "b": 7.65, "gamma": 90.0}}}, "values": {"surface_energy_J_per_m2": 0.89, "work_function_eV": 2.62, "tensile_surface_stress_averaged_over_directions_N_per_m": 0.8, "outer_atoms_move_out_from_slab_middle_A": {"Sr": 0.07}}, "ground_state": {"method": "r²SCAN", "program": "dft", "energy_above_hull_meV_per_atom": 0, "magnetic_order": "none"}, "notes_on_the_results": {"notes": ["Another cut of this face gives 0.94 J/m²."]}, "run_times": {"this_property": ["The learned potential PET-OMat, first guess at the structure, which DFT may not use (12 atoms): 10 s on 4 vCPUs (AMD EPYC).", "The learned potential PET-OMat, screening and relaxations of candidate slabs, 3 runs (at most 112 atoms): from 51 s (1 face) to 3.9 min (13 faces) on 16 vCPUs (AMD EPYC), summing to 5.8 min.", "r²SCAN relaxation in a fixed cell, 4 runs (24 atoms, cell with vacuum): from 35 s (40 k-points, 5 steps) to 44 s (40 k-points, 4 steps) on 16 vCPUs (AMD EPYC), summing to 2.7 min.", "r²SCAN single point, 7 runs: from 20 s (12 atoms, 756 k-points) to 57 s (24 atoms, 96 k-points, cell with vacuum) on 16 vCPUs (AMD EPYC), summing to 4.0 min.", "Together these used 3.3 vCPU-hours.", "These runs were for 4 cuts of its faces together."]}}